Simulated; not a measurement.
{"formula": "Sc3RuGa2", "space_group": "P4/mmm", "property": "relaxed structure and formation energy", "method": {"name": "r²SCAN", "program": "dft", "known_error": "On alloys and other crystals with few anions or none in our tests, it missed measured formation enthalpies by 0.05 eV per atom and volumes by 1.5% on average. Its competing phases and elements may have used any of our builds. Put on one zero, their energies agreed within 0.13 meV per atom in nine of ten, but about one magnetic run in fifty ended in another state."}, "notes": ["A learned potential took the relaxation's first steps, and DFT finished it. No distortion of lower symmetry was looked for, except any that an order of spins or orbitals brings, so the crystal may be unstable against one.", "The hull is built from a list of measured and predicted phases of these elements, in the same method. Most of those were relaxed by a learned potential and then loosely by DFT, which in a few left the potential's cell as it was.", "In our tests the cohesive energies of 22 transition metals missed by 0.4 eV per atom on average, and a compound carries its elements' errors in proportion.", "The states at the Fermi level are averaged over about 0.1 eV.", "A label such as Sc1 counts that element's sites, in the structure's order.", "The formation energy is relative to hcp Sc (ferromagnetic in r²SCAN, unlike the real metal; the moments lower that metal by about 40 meV per Sc atom), hcp Ru and α-Ga.", "Our list of phases has no other structure of this formula, so none was compared."], "structure": {"cell": {"a": 3.304, "c": 9.819}, "sites": [["Sc", "1a", 0, 0, 0], ["Sc", "2g", 0, 0, 0.3474], ["Ru", "1d", 0.5, 0.5, 0.5], ["Ga", "2h", 0.5, 0.5, 0.1765]], "relaxed_in": "r²SCAN", "before_relaxation": {"source": "a calculated one from the Open Quantum Materials Database", "space_group": "P4/mmm", "cell": {"a": 3.302, "c": 9.931}, "sites": [["Sc", "1a", 0, 0, 0], ["Sc", "2g", 0, 0, 0.3478], ["Ru", "1d", 0.5, 0.5, 0.5], ["Ga", "2h", 0.5, 0.5, 0.1752]]}}, "values": {"formation_energy_eV_per_atom": -0.701, "energy_above_hull_meV_per_atom": 0, "cohesive_energy_eV_per_atom": 4.71, "band_gap_eV": 0.0, "states_at_fermi_level_per_eV_per_atom": 0.4, "unenhanced_sommerfeld_coefficient_mJ_per_K2_per_mol_of_atoms": 0.95, "density_g_per_cm3": 5.82, "volume_Å3_per_atom": 17.86, "magnetic_order": "none", "dimensions_of_bonding": 3, "is_polar": false, "nearest_neighbours_Å": {"Sc–Ru": 2.78, "Sc–Ga": 2.88}, "neighbours": {"Sc1": "8 Ga at 2.91 Å and 6 Sc (4 at 3.30 and 2 at 3.41 Å)", "Sc2": "4 Ru at 2.78 Å, 4 Ga at 2.88 Å and 6 Sc (1 at 3.00, 4 at 3.30 and 1 at 3.41 Å)", "Ru": "8 Sc at 2.78 Å and 2 Ga at 3.18 Å", "Ga": "8 Sc (4 at 2.88 and 4 at 2.91 Å), 1 Ru at 3.18 Å and 4 Ga at 3.30 Å"}, "shortest_distances_of_other_pairs_Å": {"Ru–Ru": 3.3}, "lowest_mixture_of_other_formulas": [{"formula": "Sc2RuGa", "space_group": "P4/mmm", "share_of_atoms": 0.667, "formation_energy_eV_per_atom": -0.706, "structure_is_by_analogy": true}, {"formula": "ScGa", "space_group": "Cmcm", "share_of_atoms": 0.333, "formation_energy_eV_per_atom": -0.683, "structure_is_from": "the Materials Project"}], "energy_above_that_mixture_meV_per_atom": -3}, "notes_on_the_results": {"notes": ["The relaxed crystal is itself among the listed phases, one from OQMD.", "No lower state came from starting with parallel or opposed spins."]}, "run_times": {"relaxation_and_ground_state": ["The learned potential PET-MAD, first guess at the structure, which DFT may not use (6 atoms): 14 s on 4 vCPUs (AMD EPYC).", "r²SCAN single point, 10 runs: from 6 s (6 atoms, 288 k-points, light settings) to 29 s (12 atoms, 144 k-points, spin-polarised, light settings) on 4 vCPUs (AMD EPYC), summing to 1.9 min.", "r²SCAN relaxation (6 atoms, 384 k-points, 6 steps): 17 s on 4 vCPUs (AMD EPYC).", "r²SCAN single point with band energies (6 atoms, 392 k-points, bands at 205 k-points): 16 s on 4 vCPUs (AMD EPYC).", "Together these used 11 vCPU-minutes."]}}